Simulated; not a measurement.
{"formula": "MgMoO4", "space_group": "I4_1/amd", "property": "electronic permittivity and Born charges", "method": {"name": "HSE06 perturbation theory, with the ions held, on the structure from r²SCAN", "program": "dft", "known_error": "In our tests of HSE06 on 19 crystals without moments, the electronic permittivity was typically 2% from the measured one, and at worst 35% too low."}, "notes": ["The indices and the reflectance, at normal incidence, hold well below the gap and above the vibrations, and the polarisability is by Clausius and Mossotti's relation. A single permittivity is a mean over directions, and the single index and the reflectance follow from the mean electronic permittivity. The principal indices are listed lowest first, and the birefringence is their spread.", "Tensors have x along a and y in the plane of a and b, and a Born tensor is that of the atom at its site's listed position, with a row for each direction of the field.", "The remaining notes are on the crystal's structure and ground state.", "In a wide-gap oxide of Ti, V, Nb, Ta, Mo or W, the gap in r²SCAN is typically 0 to 15% below the measured edge of absorption, by our tests."], "caution": "Some of these results are doubtful; see the notes after them.", "values": {"electronic_permittivity": 3.29, "refractive_index": 1.81, "principal_refractive_indices": [1.802, 1.802, 1.84], "birefringence": 0.039, "reflectance_below_the_gap": 0.084, "electronic_polarisability_Å3_per_formula_unit": 7.76, "electronic_permittivity_tensor": [[3.25, 0, 0], [0, 3.25, 0], [0, 0, 3.39]], "born_charges_e": [{"site": "Mg", "mean": 2.79, "tensor": [[2.67, 0, 0], [0, 2.67, 0], [0, 0, 3.03]]}, {"site": "Mo", "mean": 3.96, "tensor": [[4.01, 0, 0], [0, 4.01, 0], [0, 0, 3.85]]}, {"site": "O", "mean": -1.69, "tensor": [[-0.9, 0, 0], [0, -2.44, -1.03], [0, -1.01, -1.72]]}]}, "measured": ["Measured on MgMoO4 (C2/m): refractive index 1.84 (powder, at 589 nm, greatest principal value, grain immersion in white light).", "Measured on MgMoO4 (C2/m): refractive index 1.83 (powder, at 589 nm, middle principal value, grain immersion in white light)."], "structure": {"origin_choice": 2, "cell": {"a": 6.725, "c": 6.638}, "sites": [["Mg", "4a", 0, 0.75, 0.125], ["Mo", "4b", 0, 0.25, 0.375], ["O", "16h", 0, 0.0402, 0.2152]], "relaxed_in": "r²SCAN", "starting_structure": "a guess, made by putting other elements into a known structure and scaling its cell"}, "ground_state": {"method": "r²SCAN", "program": "dft", "energy_above_hull_meV_per_atom": 88, "magnetic_order": "none"}, "notes_on_the_results": {"notes": ["The structure's stability wasn't tested in HSE06. In r²SCAN a vibration at Γ is imaginary, at 46i cm⁻¹.", "The remaining notes are on the crystal's structure and ground state.", "The crystal lies 88 meV per atom above another structure of this formula, a measured one (COD 2300504) in space group C2/m."]}, "run_times": {"this_property": ["HSE06 single point (12 atoms, 3×3×3 k-mesh): 12 s on 16 vCPUs (Intel Xeon).", "HSE06 DFPT permittivity and Born charges with their ground state (12 atoms, 3×3×3 k-mesh, further k-points of its own for the field's response): 35 s on 16 vCPUs (Intel Xeon).", "Together these used 13 vCPU-minutes."]}}